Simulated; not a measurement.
{"stack_from_the_bottom_up": "Si-terminated NiSi2(111) | WSi2(110)", "subject": "The electrical resistance and the adhesion of a clean, sharp join of two conductors, as at the floor of a via in a chip's wiring.", "series": ["Sharp joins with Si-terminated NiSi2(111) (what changes is the other conductor, and with it the match of the lattices)", "Sharp joins with WSi2(110) (what changes is the other conductor, and with it the match of the lattices)"], "method": {"structure": "Plane-wave PAW r²SCAN in our DFT code, at 0 K, with a smooth cutoff centred on 480 eV and no spin–orbit coupling. The slab has 90 atoms and 52 Å², with vacuum beyond it and a dipole correction. Its crystals share one plane lattice, at which each bulk was relaxed along the normal. Each lead's outer planes keep that bulk's spacing, and the upper ones move as one block. The rest was relaxed with 16 k-points in the plane and 0.2 eV of Gaussian smearing, without spin.", "search": "The learned potentials PET-MAD-XS and PET-MAD proposed forms, in 360 relaxations and short anneals. Those varied each crystal's translation and twin, and the number of each lead's atoms at its face (by whole formula units), which come from or go to its bulk. 2 of 2 independent searches ended within 0.01 J/m² of PET-MAD's lowest. r²SCAN relaxed 4 forms, and the lowest that kept both leads' crystals whole is given, whose start PET-MAD had put 0.07 J/m² over its own. The faces, their terminations and orientation, and the repeat were chosen, and not searched. The interfaces were kept sharp, so mixing and reaction weren't tried.", "resistance": "Landauer transmission at zero bias between two semi-infinite perfect crystals, from plane-wave PAW DFT in our DFT code, in r²SCAN, PBEsol, LAK (the meta-GGA of Lebeda, Aschebrock and Kümmel) and PBEsol+SOC (with spin–orbit coupling), all on one structure. The junction's potential comes from a slab of 171 atoms, with about 15 Å or more of each crystal, k-points that span 38 Å or more, a Gaussian smearing of 0.1 eV and no search for lower electronic states. Each crystal's potential comes from a bulk run of its own. The plane waves fade out smoothly around 480 eV in r²SCAN, 360 eV in PBEsol, 570 eV in LAK and 360 eV in PBEsol+SOC. The conductance per area, G, is averaged over the electrons' energies at 300 K, with the atoms at rest, and is summed over 100 inequivalent k-points in r²SCAN, on a fixed mesh of 14×14. With G₁ and G₂ the perfect crystals' ballistic conductances, the specific resistance is 1/G − (1/G₁ + 1/G₂)/2, a formula that takes the arriving electrons' directions to be randomised. 1 fΩ m² is 10⁻¹⁵ Ω m².", "adhesion": "The work of adhesion parts two materials. A bare lead is left with a perfect, pure face, for which any atoms come from or go to its bulk. Each half keeps the stack's plane lattice, and was shaken and relaxed by r²SCAN, with no search for reconstructions. The energies are single points with 36 k-points and 0.15 eV of smearing, extrapolated to none, each with a search for lower electronic states, which tries other magnetic orders in r²SCAN only. PBEsol and RPBE use r²SCAN's structures, scaled evenly to their own mean volume of the two leads."}, "checks_and_errors": {"resistance": "This method missed its lab check. On sharp joins of 27 pairs of elemental metals, the main method differed from the resistances measured in cold, mostly sputtered multilayers by a factor of 1.8 on average, with 16 too high, and several off by over threefold. A magnet counted by a quarter of the sum of its two spins' resistances. Without the 4 pairs that mix most in those samples the mean factor was 1.6. Where two pairs' measurements differ by over 75%, it ordered them rightly 83% of the time. Through a layer of h-BN it was many orders of magnitude under the one measurement, whose transferred sheet may not have been in clean contact. We found no usable measurement for a conducting liner, a residue or a compound's join. As a second code, SIESTA with TBtrans repeated 88 of our smaller junctions in PBEsol, on the same structures and by the same formula. Of those, 53 had a liner or residue, and 81 were drawn at random. It gave no result on 2 more. It hadn't finished 2 more. Our DFT code's whole resistance differed from SIESTA's by a median 1.9%, and by at most 17%.", "adhesion": "Works of adhesion missed our lab check, on 12 similar pairs, nearly all with Cu. Clean cells at 0 K differed from the measurements, most of which were made hot, by 99% of their size on average (10 too high).", "our_tests_of_these_stacks": "In 12 stacks, longer leads with refined k-points moved the resistance by under 4%, but by 9% through graphene. In eight, denser k-points moved the work by under 1%. Relaxing 4 Å more of each lead moved the work by up to 3%, and the resistance by up to 4% in six joins and by 5, 9 and 21% through three crystalline films. In 12 joins drawn at random, a search of twice the effort from another seed found a form over 0.01 J/m² lower once, by 0.02 J/m². Another orientation can change both values far more. ", "limits": "A real join is often rough, mixed or contaminated. A small repeat has no widely spaced misfit dislocations, and fixes the crystals' orientation and strain."}, "layers_in_r²SCAN": {"lower NiSi2": {"crystal": "fluorite", "surface_cells": 4, "principal_strains_in_the_plane_percent": [1.6, 1.2], "strain_along_the_normal_percent": -0.9}, "upper WSi2": {"crystal": "C11b", "surface_cells": 3, "principal_strains_in_the_plane_percent": [-1.2, -1.6], "strain_along_the_normal_percent": 0.5, "least_angle_between_its_closest_rows_and_those_of_the_crystal_below_deg": 0}, "atoms_added_to_the_lower_and_the_upper_lead's_perfect_face": [-3, 0]}, "resistance": {"by_method": {"r²SCAN": {"specific_resistance_fOhm_m2": 6.39, "conductance_per_fOhm_m2": 0.09093, "perfect_crystal's_ballistic_conductance_per_fOhm_m2": {"lower NiSi2": 0.551, "upper WSi2": 0.135}, "percent_of_channels_reflected": {"lower NiSi2": 83.5, "upper WSi2": 32.7}, "percent_that_must_reflect_for_want_of_a_channel_at_the_same_wavevector_of_this_cell": {"lower NiSi2": 76.0, "upper WSi2": 0.0}, "change_in_the_resistance_on_every_other_k_point_percent": 0.5}, "PBEsol": {"specific_resistance_fOhm_m2": 5.77, "conductance_per_fOhm_m2": 0.09777, "perfect_crystal's_ballistic_conductance_per_fOhm_m2": {"lower NiSi2": 0.583, "upper WSi2": 0.139}, "percent_of_channels_reflected": {"lower NiSi2": 83.2, "upper WSi2": 29.7}, "percent_that_must_reflect_for_want_of_a_channel_at_the_same_wavevector_of_this_cell": {"lower NiSi2": 76.0, "upper WSi2": 0.0}, "program's_estimate_of_the_k_sum's_error_in_the_conductance_percent": 0.9}, "LAK": {"specific_resistance_fOhm_m2": 6.69, "conductance_per_fOhm_m2": 0.08709, "perfect_crystal's_ballistic_conductance_per_fOhm_m2": {"lower NiSi2": 0.519, "upper WSi2": 0.131}, "percent_of_channels_reflected": {"lower NiSi2": 83.2, "upper WSi2": 33.3}, "percent_that_must_reflect_for_want_of_a_channel_at_the_same_wavevector_of_this_cell": {"lower NiSi2": 75.0, "upper WSi2": 0.0}, "change_in_the_resistance_on_every_other_k_point_percent": -2.1}, "PBEsol+SOC": {"specific_resistance_fOhm_m2": 6.03, "conductance_per_fOhm_m2": 0.09427, "perfect_crystal's_ballistic_conductance_per_fOhm_m2": {"lower NiSi2": 0.585, "upper WSi2": 0.134}, "percent_of_channels_reflected": {"lower NiSi2": 83.9, "upper WSi2": 29.9}, "percent_that_must_reflect_for_want_of_a_channel_at_the_same_wavevector_of_this_cell": {"lower NiSi2": 77.0, "upper WSi2": 0.0}, "program's_estimate_of_the_k_sum's_error_in_the_conductance_percent": 0.9}}, "range_across_methods_as_percent_of_their_mean": 14.7, "what_it_adds_to_a_via_of_10_by_10_nm_in_r²SCAN_ohm": 63.9, "specific_resistance_if_the_join_scattered_every_electron_at_random_from_r²SCAN's_leads_fOhm_m2": 4.61}, "adhesion": {"lower NiSi2 | upper WSi2": {"work_of_adhesion_J_m2": {"r²SCAN": 2.16, "PBEsol": 2.44, "RPBE": 1.82}, "work_functions_of_the_parted_faces_in_r²SCAN_eV": {"lower half": 4.71, "upper half": 4.24}}}, "with_copper_for_comparison": {"Cu(111) | WSi2(110)": {"specific_resistance_fOhm_m2": {"r²SCAN": 11.6, "PBEsol": 10.9, "LAK": 11.8, "PBEsol+SOC": 11.1}, "work_of_adhesion_J_m2": {"r²SCAN": 3.0, "PBEsol": 3.28, "RPBE": 2.36}}}, "bonds_and_charges_in_r²SCAN": {"lower NiSi2 | upper WSi2": {"spacing_of_the_two_first_layers_A": 1.98, "their_ranges_of_heights_A": [0.49, 0.25], "pairs_of_the_two_materials": {"Si-Si": {"shortest_A": 2.38, "within_2.66_A": {"per_nm2": 3.9, "mean_A": 2.38}}, "Si-W": {"shortest_A": 2.46, "within_3.07_A": {"per_nm2": 7.7, "mean_A": 2.71}}, "Ni-Si": {"shortest_A": 2.33, "within_2.89_A": {"per_nm2": 11.6, "mean_A": 2.37}}, "Ni-W": {"shortest_A": 2.9, "within_3.3_A": {"per_nm2": 11.6, "mean_A": 2.93}}}, "atoms_at_the_interface": {"lower NiSi2": {"Si": {"atoms": 2, "mean_bader_charge_e": 0.06}, "Ni": {"atoms": 3, "mean_bader_charge_e": -0.71}}, "upper WSi2": {"W": {"atoms": 3, "mean_bader_charge_e": 0.16}, "Si": {"atoms": 6, "mean_bader_charge_e": 0.04}}}}, "the leads' deeper relaxed planes": {"lower NiSi2": {"Si": {"atoms": 12, "mean_bader_charge_e": 0.4}, "Ni": {"atoms": 4, "mean_bader_charge_e": -0.89}}, "upper WSi2": {"W": {"atoms": 6, "mean_bader_charge_e": 0.06}, "Si": {"atoms": 12, "mean_bader_charge_e": -0.02}}}, "net_bader_charge_e_per_nm2": {"lower NiSi2": -1.6, "upper WSi2": 1.6}}, "notes": ["In r²SCAN, PBEsol, LAK and PBEsol+SOC: a crystal has few channels. "], "structure": {"about": "The relaxed slab. Its first 24 atoms and its next 18 are perfect crystal, which the lower and the upper lead continue.", "cell_A": [[7.7341, 0.0, 0.0], [-3.8906, 6.6842, 0.0], [0.0, 0.0, 36.0]], "atoms_A": [["Si", -0.004, 4.449, 11.087], ["Si", 1.941, 1.107, 11.087], ["Si", 3.863, 4.449, 11.087], ["Si", 5.808, 1.107, 11.087], ["Ni", 0.006, 2.22, 10.334], ["Ni", -1.939, 5.562, 10.334], ["Ni", 3.874, 2.22, 10.334], ["Ni", 1.928, 5.562, 10.334], ["Si", 1.939, 3.332, 9.581], ["Si", -0.007, 6.674, 9.581], ["Si", -1.928, 3.332, 9.581], ["Si", -3.874, 6.674, 9.581], ["Si", -1.936, 5.56, 8.006], ["Si", 0.009, 2.218, 8.006], ["Si", 1.931, 5.56, 8.006], ["Si", 3.876, 2.218, 8.006], ["Ni", -1.926, 3.331, 7.253], ["Ni", -3.871, 6.673, 7.253], ["Ni", 1.941, 3.331, 7.253], ["Ni", -0.004, 6.673, 7.253], ["Si", 0.006, 4.443, 6.5], ["Si", 1.952, 1.101, 6.5], ["Si", 3.873, 4.443, 6.5], ["Si", 5.819, 1.101, 6.5], ["W", 0.029, 4.429, 25.408], ["W", -3.846, 6.657, 25.408], ["W", 3.904, 2.201, 25.408], ["Si", -1.272, 6.65, 25.408], ["Si", -1.257, 2.194, 25.408], ["Si", 2.603, 4.422, 25.408], ["Si", 1.314, 6.664, 25.408], ["Si", 1.33, 2.208, 25.408], ["Si", -2.545, 4.436, 25.408], ["W", -1.909, 5.543, 27.689], ["W", 5.841, 1.087, 27.689], ["W", 1.966, 3.315, 27.689], ["Si", 0.681, 1.08, 27.689], ["Si", 4.54, 3.308, 27.689], ["Si", 0.665, 5.536, 27.689], ["Si", 3.267, 1.094, 27.689], ["Si", -0.608, 3.322, 27.689], ["Si", 3.252, 5.55, 27.689], ["Si", 3.608, 2.371, 16.807], ["Si", 1.551, 3.55, 16.32], ["Ni", 3.805, 0.107, 16.65], ["Ni", -3.862, 6.665, 16.561], ["Ni", 5.664, 3.339, 16.65], ["Si", 5.854, 1.08, 15.842], ["Si", 3.838, 4.569, 15.699], ["Si", 1.823, 1.065, 15.699], ["Si", -0.412, 4.683, 15.841], ["Si", 1.94, 3.332, 13.993], ["Si", 3.871, -0.004, 14.271], ["Si", -1.94, 3.34, 14.271], ["Si", -0.005, 0.002, 14.216], ["Ni", 1.949, 1.08, 13.389], ["Ni", -0.049, 4.475, 13.404], ["Ni", 5.789, 1.118, 13.475], ["Ni", 3.891, 4.456, 13.389], ["Si", 3.885, 2.213, 12.659], ["Si", 1.906, 5.581, 12.677], ["Si", -0.021, 2.229, 12.678], ["Si", -1.942, 5.564, 12.627], ["W", 5.836, 1.09, 18.476], ["W", 1.989, 3.302, 18.73], ["W", -1.905, 5.541, 18.542], ["Si", 4.543, 3.41, 18.728], ["Si", 0.71, 5.497, 18.519], ["Si", 0.674, 1.095, 18.501], ["Si", -0.551, 3.303, 18.519], ["Si", 3.235, 5.548, 18.5], ["Si", 3.18, 1.04, 18.728], ["W", 3.913, 2.195, 20.86], ["W", 0.028, 4.429, 20.857], ["W", -3.854, 6.661, 20.828], ["Si", 2.607, 4.448, 20.877], ["Si", -1.275, 6.622, 20.864], ["Si", -1.258, 2.198, 20.802], ["Si", -2.523, 4.452, 20.864], ["Si", 1.31, 6.663, 20.802], ["Si", 1.309, 2.191, 20.877], ["W", 1.971, 3.312, 23.128], ["W", -1.914, 5.546, 23.132], ["W", 5.842, 1.087, 23.121], ["Si", 0.669, 5.537, 23.126], ["Si", 0.675, 1.079, 23.134], ["Si", 4.544, 3.311, 23.143], ["Si", 3.249, 5.555, 23.134], ["Si", 3.267, 1.089, 23.143], ["Si", -0.607, 3.318, 23.126]]}, "run_times": ["r²SCAN relaxation of a bulk crystal, in our DFT code, 2 runs (3 atoms): 9 to 30 s each on 16 vCPUs (AMD EPYC, Intel Xeon).", "r²SCAN relaxation of the bulk crystals on their common plane lattice, in our DFT code (3 atoms): 60 s on 16 vCPUs (AMD EPYC).", "search for the stack's forms with the learned potentials PET-MAD-XS and PET-MAD, 2 runs (93 atoms): 406 to 623 s each on 16 vCPUs (AMD EPYC).", "r²SCAN relaxation of the stack, in our DFT code, 4 runs (90 to 93 atoms): 393 to 516 s each on 16 vCPUs (AMD EPYC, Intel Xeon).", "r²SCAN single point of a strained bulk crystal, in our DFT code (3 atoms): 68 s on 16 vCPUs (AMD EPYC 9R45).", "r²SCAN single point, in our DFT code, 3 runs (45 to 90 atoms): 527 to 1,082 s each on 16 vCPUs (AMD EPYC, Intel Xeon).", "r²SCAN relaxation of one of the parted halves, in our DFT code, 2 runs (45 to 48 atoms): 36 to 130 s each on 16 vCPUs (AMD EPYC, Intel Xeon).", "PBEsol relaxation of a bulk crystal, in our DFT code, 2 runs (3 atoms): 8 to 26 s each on 16 vCPUs (AMD EPYC).", "PBEsol single point, in our DFT code, 3 runs (45 to 90 atoms): 357 to 485 s each on 16 vCPUs (Intel Xeon).", "RPBE relaxation of a bulk crystal, in our DFT code, 2 runs (3 atoms): 15 to 19 s each on 16 vCPUs (AMD EPYC).", "RPBE single point, in our DFT code, 3 runs (45 to 90 atoms): 385 to 1,244 s each on 16 vCPUs (Intel Xeon).", "PBEsol single point of a strained bulk crystal, in our DFT code (3 atoms): 157 s on 16 vCPUs (Intel Xeon).", "RPBE single point of a strained bulk crystal, in our DFT code (3 atoms): 98 s on 16 vCPUs (Intel Xeon).", "r²SCAN transmission in our DFT code (171 atoms): 52 s on one H100.", "PBEsol transmission in our DFT code, 2 runs (171 atoms): 57 to 205 s each on one H100.", "LAK transmission in our DFT code (171 atoms): 67 s on one H100.", "PBEsol+SOC transmission in our DFT code, 2 runs (171 atoms): 186 to 1,287 s each on one H100."]}